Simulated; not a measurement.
{"formula": "CoNiPd3", "space_group": "P2_1/m", "property": "Bader charges", "method": {"name": "r²SCAN, with Bader's analysis of the density", "program": "our DFT code", "known_error": "In our tests on over 100 crystals, our DFT code's and VASP's mean charges of an element differed by 0.01 e in the median, and by about 0.3 e at most, in perchlorates, where our DFT code's match a calculation with all the electrons."}, "notes": ["Sites are numbered by element in the order of the structure's list, and are given only where an element's atoms differ by 0.05 e or more.", "A Bader charge is not an oxidation state: in a salt it's usually smaller, and in an alloy it also counts how the atoms share the space.", "Our own script averages the atoms' charges, and gives any maximum of the density on a bond between two like atoms of a non-metal or metalloid to those atoms.", "Electrons between the atoms, as in an electride, count as an atom's unless the density has a maximum there.", "The remaining notes are on the crystal's structure and ground state.", "r²SCAN puts the magnetic metals Cr, Fe and Co too low in energy beside many of their compounds, so one that has been made can seem unstable, most of all where that element is among its competing phases.", "r²SCAN can give a metal moments that are too large, or that the real one lacks, and can choose the wrong order."], "structure": {"cell": {"a": 5.931, "b": 3.812, "c": 5.942, "beta": 90.58}, "sites": [["Co", "2e", 0.0503, 0.25, 0.3382], ["Ni", "2e", 0.8607, 0.25, 0.9577], ["Pd", "2e", 0.2302, 0.25, 0.7471], ["Pd", "2e", 0.4404, 0.25, 0.148], ["Pd", "2e", 0.67, 0.25, 0.5567]], "relaxed_in": "r²SCAN", "starting_structure": "a calculated one from the Alexandria database"}, "values": {"mean_charges_e": {"Co": 0.46, "Ni": 0.18, "Pd": -0.21}, "charges_of_unlike_sites_e": {"Pd1": -0.26, "Pd2": -0.17, "Pd3": -0.21}, "mean_basin_volumes_Å3": {"Co": 10.7, "Ni": 11.2, "Pd": 15.1}}, "ground_state": {"method": "r²SCAN", "program": "our DFT code", "energy_above_hull_meV_per_atom": 34, "magnetic_order": "ferromagnetic"}, "run_times": {"this_property": ["Our DFT code, r²SCAN single point with Bader charges (10 atoms, 648 k-points, spin-polarised): 1.9 min on 16 vCPUs (AMD EPYC)."]}}